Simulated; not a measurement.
{"formula": "CdVI4", "space_group": "C2/m", "property": "effective masses", "method": {"name": "r²SCAN+U+rVV10 without spin–orbit coupling or phonons, as the bare bands' conductivity masses, averaged over each edge's carriers at 300 K", "program": "The DFT code and BoltzTraP2 26.3.1", "known_error": "We have no test on magnets, whose masses depend strongly on the functional and the U."}, "notes": ["The layers lie in the bc plane.", "A carrier's mass is the harmonic mean over directions.", "The distance to the next band is the least at one k-point, among the states within 0.1 eV of the edge.", "Spin–orbit coupling on its heavy atoms can change the masses markedly.", "The moments are held in their order, which a real crystal may have lost at 300 K. Another order, even of nearly the same energy, can halve or double a heavy mass.", "These masses can depend strongly on the U, and with the same U two codes differed by a quarter in one of our tests. Real carriers in such a crystal may hop as small polarons, which are left out.", "The remaining notes are on the crystal's structure and ground state.", "In our tests on five chlorides and bromides, the gap in r²SCAN with a U was up to 1.5 eV too narrow.", "r²SCAN+U+rVV10 can choose the wrong magnetic order, or give one to a crystal that really has none."], "values": {"electron_mass_mₑ": 0.65, "electron_masses_by_direction_mₑ": {"at 6° from c": 0.41, "along b": 0.56, "at 6° from the normal to the bc plane": 2.5}, "electron_mass_within_layers_mₑ": 0.47, "electron_density_of_states_mass_mₑ": 1.2, "effective_density_of_conduction_states_at_300_K_per_cm3": 3.3e+19, "distance_to_the_next_conduction_band_of_its_spin_eV": 0.68, "hole_mass_mₑ": 2.3, "hole_masses_by_direction_mₑ": {"along b": 0.89, "at 28° from the normal to the bc plane": 5.9, "at 15° from [10−1]": 43}, "hole_mass_within_layers_mₑ": 1.7, "hole_density_of_states_mass_mₑ": 2.8, "effective_density_of_valence_states_at_300_K_per_cm3": 1.2e+20, "distance_to_the_next_valence_band_of_its_spin_eV": 0.02}, "structure": {"cell": {"a": 15.448, "b": 4.169, "c": 7.261, "beta": 118.2}, "sites": [["Cd", "2a", 0, 0, 0], ["V", "2d", 0, 0.5, 0.5], ["I", "4i", 0.1204, 0, 0.4648], ["I", "4i", 0.3768, 0, 0.0551]], "relaxed_in": "r²SCAN+U+rVV10 (U = 1 eV on V)", "starting_structure": "a calculated one from the Alexandria database"}, "ground_state": {"method": "r²SCAN+U+rVV10", "program": "dft", "energy_above_hull_meV_per_atom": 2, "magnetic_order": "antiferromagnetic"}, "notes_on_the_results": {"notes": ["The magnetic cell is twice as large as the crystal's primitive cell. That folds the bands, so the next band can be the same one, brought from another wavevector."]}, "run_times": {"this_property": ["r²SCAN+U+rVV10 single point with band energies, 5 runs (12 atoms, 120 k-points, spin-polarised): from 34 s (bands at 48 k-points) to 68 s (bands at 320 k-points) on 16 vCPUs (Intel Xeon), summing to 4.9 min.", "BoltzTraP2, band interpolation and Boltzmann transport (12 atoms, 10 bands, 543 irreducible k-points): 4 s on 4 vCPUs (AMD EPYC).", "Together these used 79 vCPU-minutes."]}}